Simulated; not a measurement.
{"formula": "RbKMnS3", "space_group": "P-1", "property": "refractive index and optical absorption", "method": {"name": "r²SCAN+rVV10 by independent particles, moved to HSE06's gap, without excitons, local fields, phonons or spin–orbit coupling", "program": "dft", "known_error": "We have no test on magnets, and in our tests on 54 other crystals with direct gaps over 1.2 eV, it missed the refractive index measured below the gap by 3% on average."}, "notes": ["HSE06 can hold up moments and open a false gap in a compound that is really a metal, as many with one d electron or a mixed valence are.", "The onsets share the error of HSE06's gap. In our tests on 44 magnetic insulators of 3d metals, HSE06 missed the measured gap, mostly an edge of absorption, by 0.7 eV on average, and was usually too wide.", "The remaining notes are on the crystal's structure and ground state.", "The crystal's structure is within 0.1 Å of space group C2/m.", "Without a U, the gap in r²SCAN+rVV10 of a compound with moments on an open d shell can be several times too narrow.", "r²SCAN+rVV10 can choose the wrong magnetic order, or give one to a crystal that really has none."], "caution": "Some of these results are doubtful; see the notes after them.", "structure": {"cell": {"a": 6.641, "b": 7.128, "c": 8.658, "alpha": 70.99, "beta": 67.54, "gamma": 62.39}, "sites": [["Rb", "2i", 0.1905, 0.4376, 0.1794], ["K", "2i", 0.4133, 0.8071, 0.3648], ["Mn", "2i", 0.1131, 0.949, 0.8254], ["S", "2i", 0.1235, 0.1655, 0.5896], ["S", "2i", 0.2437, 0.0012, -0.0002], ["S", "2i", 0.3042, 0.6376, 0.7571]], "relaxed_in": "r²SCAN+rVV10", "starting_structure": "a calculated one from the Open Quantum Materials Database"}, "values": {"refractive_index_at_long_wavelengths": 2.32, "electronic_permittivity": 5.38, "refractive_index_at_589_nm": 2.4, "refractive_index_at_589_nm_by_polarisation": {"at 28° from b": 1.79, "at 8° from a": 2.1, "at 23° from c": 3.11}, "birefringence_at_long_wavelengths": 0.495, "birefringence_at_589_nm": 1.325, "abbe_number": null, "onset_of_direct_absorption_at_1_per_μm_eV": 1.27, "onset_above_band_gap_eV": 0.11, "onset_of_direct_absorption_at_10_per_μm_eV": 1.79, "direct_absorption_at_589_nm_per_μm": 1.9, "efficiency_of_an_ideal_solar_cell_0.5_μm_thick_by_direct_absorption_percent": 27.6}, "ground_state": {"method": "r²SCAN+rVV10", "program": "dft", "energy_above_hull_meV_per_atom": 75, "magnetic_order": "antiferromagnetic"}, "notes_on_the_results": {"notes": ["Every transition is moved up by 0.83 eV, which makes the least direct gap 1.24 eV, as in HSE06. The band gap in HSE06 is 1.16 eV, and without phonons nothing is absorbed between the two.", "The transition across r²SCAN+rVV10's least direct gap is forbidden or nearly so: its Kane energy 2|p|²/m is under 0.01 eV. The first transition at that point whose mean Kane energy is 1 eV or more lies 2.75 eV higher.", "Some polarisation reaches 1 per μm at 1.24 eV, and at 1.42 eV all of them do, a spread of 0.18 eV. The first polarisation lies at 34° from c and the last at 14° from b, 83° apart.", "Up to 8 eV, the mean ε₂, smoothed by 0.1 eV, has peaks of 2.8 at 1.8 eV, 5.0 at 2.9 eV, 4.6 at 4.1 eV and 4.4 at 5.7 eV.", "Light of 589 nm lies above the direct gap, so the index there is the real part of a complex one, which we haven't tested and which can change fast with the wavelength. The mean index rises by 0.7814 from 656 to 486 nm, for an Abbe number of 1.8, which doesn't count, since the crystal absorbs at or near those wavelengths.", "Sunlight (AM1.5G) offers 42.1 mA/cm² above the band gap of 1.16 eV, of which a film 500 nm thick on a mirror, with no reflection at its front, absorbs 34.9 by direct transitions. With only the radiative loss of a perfect absorber with that gap, a film's efficiency would be 27.6%. That is as uncertain as the absorption near the edge.", "The shift exceeds the gap that it corrects, so the strength of the absorption near the edge is uncertain. Where that absorption is strong, the index is uncertain too, even at long wavelengths. In a magnet one shift for all transitions is crude, and those within an ion's own shell, which colour many such crystals, are missing."]}, "run_times": {"this_property": ["HSE06 single point with band energies (24 atoms, 18 k-points, bands at 6 k-points, spin-polarised): 1.8 min on 32 vCPUs (Intel Xeon).", "r²SCAN+rVV10 single point with independent-particle optics (24 atoms, 72 k-points, 36-point k-mesh for the optics, 240 bands, k·p interpolation between the k-points, spin-polarised): 2.7 min on 16 vCPUs (Intel Xeon).", "r²SCAN+rVV10 single point with independent-particle optics (24 atoms, 72 k-points, 1 k-point for the optics, 51 empty bands, spin-polarised): 41 s on 16 vCPUs (AMD EPYC).", "Together these used 1.9 vCPU-hours."]}}